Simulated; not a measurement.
{"formula": "Ac2IrTe", "space_group": "R-3m", "property": "orbital make-up of the electronic states", "method": {"name": "r²SCAN+rVV10, with Löwdin's projections of the states", "program": "our DFT code", "known_error": "In our tests on 61 crystals, our DFT code and VASP agreed within 0.05 eV on a centre and 1 point on a share nine times in ten, but another choice of orbitals often changes a share by 10 to 60% of itself, and typically moves a centre by 0.1 eV, or by 0.3 for an early metal's d and 0.7 for a metal's p."}, "notes": ["Our DFT code projects the states on free atoms' orbitals, made orthogonal by Löwdin's method, and our own script averages over energy, so counts and shares are approximate.", "A shell's centre is the mean energy of the middle 80% of its filled states, over all its element's atoms, and its marks are the means around their 10% and 90% points. Its count includes its share of the bonds, so a formally empty shell has one too.", "Energies are from the Fermi level, and states are counted down to −12 eV, or −17 for Ac 6d, Te 5s and Te 5p. A shell may have gaps between its marks, so its centre is a mean and needn't be a level. Weight in a distant band can pull a mark far out, and the centre too.", "Densities of states are of both spins, and are converged to about 5%, except beside narrow peaks and in dips. Those at the Fermi level are averaged over about 0.1 eV, so beside a steep edge they take in its tail.", "The rest of the states lies in shells that aren't named, such as most elements' outer s, or in no orbital, as between the atoms. Most metals' empty p shells aren't projected on, so their neighbours' counts and shares take in part of that weight.", "The d shell of Ac is wide enough to take in part of the neighbours' states, so its weight in the filled states and at the Fermi level can be too high.", "The f shell of Ac is empty in the free atom, so its count is mixed in from other states, and its weight in the filled states and at the Fermi level depends much on the projection.", "These states are calculated without spin–orbit coupling, which would split Ir 5d and Te 5p."], "structure": {"cell": {"a": 4.41, "c": 23.555}, "sites": [["Ac", "6c", 0, 0, 0.2639], ["Ir", "3a", 0, 0, 0], ["Te", "3b", 0, 0, 0.5]], "relaxed_in": "r²SCAN+rVV10", "starting_structure": "a calculated one from the Alexandria database"}, "values": {"filled_shells": {"Ac 6d": {"electrons_per_atom": 2.0, "centre_eV": null, "lower_mark_eV": null, "upper_mark_eV": -0.5}, "Ac 5f": {"electrons_per_atom": 0.4, "centre_eV": -2.34, "lower_mark_eV": -5.9, "upper_mark_eV": -1.2}, "Ir 5d": {"electrons_per_atom": 8.1, "centre_eV": -2.2, "lower_mark_eV": -2.9, "upper_mark_eV": -1.8}, "Te 5s": {"electrons_per_atom": 1.6, "centre_eV": -11.24, "lower_mark_eV": -12.1, "upper_mark_eV": -10.9}, "Te 5p": {"electrons_per_atom": 4.4, "centre_eV": -2.96, "lower_mark_eV": -4.1, "upper_mark_eV": -1.8}}, "states_at_the_fermi_level_per_eV_per_atom": 0.58, "mean_states_per_eV_per_atom_in_ranges_from_the_fermi_level": {"−1.5 to 0 eV": 0.17, "−0.3 to 0 eV": 0.45, "0 to 0.3 eV": 0.7, "0 to 1.5 eV": 0.59}, "shares_at_the_fermi_level_percent": {"Ac 6d": 61, "Ac 5f": 9, "Te 5p": 8, "Ir 5d": 3, "Te 5s": 1, "the rest": 19}, "states_at_the_fermi_level_per_eV_per_atom_of_its_element": {"Ac 6d": 0.71, "Ac 5f": 0.1, "Ir 5d": 0.082, "Te 5s": 0.012, "Te 5p": 0.19}}, "ground_state": {"method": "r²SCAN+rVV10", "program": "our DFT code", "energy_above_hull_meV_per_atom": 0, "magnetic_order": "none"}, "notes_on_the_results": {"notes": ["Part of Ac 6d lies far down, among the s bands, which pull its lower mark down to −7.4 eV, and can pull its centre too, which comes out at −2.75 eV, so neither is given as a value.", "Within 1.5 eV of the Fermi level the density of states, per eV and atom and averaged over about 0.1 eV, is highest (1.24) at the upper end of that range. Within 1.5 eV of the Fermi level it is lowest (0.004) at −1.25 eV."]}, "run_times": {"this_property": ["Our DFT code, r²SCAN+rVV10 single point with density of states (4 atoms, 10×10×10 k-mesh, 17×17×17 k-mesh for the density of states): 13 s on 16 vCPUs (AMD EPYC)."]}}